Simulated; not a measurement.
{"film": "amorphous ZnSnO₃", "guest": "Zn", "method": "Plane-wave PAW DFT in our DFT code, at Γ, in fixed periodic cells with one added atom of the guest. Many starts were proposed by a learned potential, and r²SCAN found every structure here, with a cutoff of 330 eV, coarse grids and a held total spin. Energies are single points at those structures, with a free spin and the program's search for lower electronic states, in r²SCAN, r²SCAN+rVV10 and PBEsol at 570 eV, and in HSE06 and DD-PBE0 at 510 eV. (The cutoffs are smooth, and the program's warnings quote their upper ends, 10% higher.) Another method may prefer another site, spin or path than r²SCAN's. DD-PBE0 is PBE0 with 1/ε∞ of exact exchange, here 0.24. A full shell with a wide gap was tested for a magnetic state only in r²SCAN. There is no spin–orbit coupling, and no thermal or zero-point term. A cell's highest filled and lowest empty Kohn–Sham levels are given where they lie at the guest, shifted for its images, which can put them outside the gap.", "cells": "The film is modelled by 6 periodic cells, with no surface, which were chosen from 8 for a low energy and a wide gap. First the learned potential PET-MAD-S 1.6 quenched them from the melt at a median rate of about 60 K/ps, with springs to keep hot anions from pairing. r²SCAN, in an earlier build of our DFT code, then aged each by keeping whichever of over 100 local disturbances lowered it, and r²SCAN+rVV10 relaxed it to zero stress. This record uses 2 of them.", "check_against_measurements": "We found no measured energy of solution or charge level to check these against. Ten ions' bonds in silica, two silicate glasses and As₂Se₃ were a mean of 3.7% from those in X-ray absorption, and mostly too long, which missed our mark of 3%. The measured ions have compensating charges nearby, which these lack, and six are in a glass of another composition.", "known_errors": "Cells scatter by a median 0.14 eV, and in 10 trials another seed's first search moved the stablest energy by a mean of 0.15 eV (each about 6% of a typical one), and at worst by 0.65 eV. In cells four times as large, 9 energies at charge +1 moved by a mean of 0.02 eV (about 1%), 16 at +2 by 0.10 eV (2%), and 10 at higher charges by 0.25 eV (5%), and at worst by 0.53 eV. About a tenth of charged sites have a potential that is centred away from the guest, and can be further off. VASP's r²SCAN, at the same structures, differed from 21 energies of solution by a mean of 0.04 eV (1.5%). A search twice as hard found a site over 0.1 eV lower for 16 of 81 charges, and ended that much higher for 3. Real films have rarer and deeper sites, and other defects, than a few small cells do, and their density may differ.", "film_alone": {"atoms_in_a_cell": {"O": 63, "Sn": 21, "Zn": 21}, "density_g_per_cm3": 6.42, "r²SCAN_permittivity_at_Γ_as_a_median_of_three_cells": {"static": 15.03, "optical": 4.12}, "gap_at_Γ_eV": {"r²SCAN": 1.27, "r²SCAN+rVV10": 1.23, "PBEsol": 0.72, "HSE06": 2.41, "DD-PBE0": 3.04}}, "definitions": "An energy of solution is that of moving one atom from its own crystal (hcp Zn, relaxed in each semilocal method on a dense mesh), or from the vacuum, to the lowest site found in a cell. Any electrons go to or from the middle of that method's gap. A real contact sets another Fermi level, and each eV higher adds the charge × 1 eV, so a negative energy needn't mean that the metal dissolves. A charge is the whole cell's, and needn't be the guest's oxidation state. Its images are corrected by Kumagai and Oba's scheme. Charges from 0 to +2 were tried. A learned potential relaxed over 100 starts in a cell, in its voids and its bonds, and at each charge r²SCAN relaxed the lowest few and some others. In cell 2 r²SCAN also started from low sites found there for Cu. The guest replaces no atom, so a slow reaction with the film could end lower. A charge has values only if r²SCAN leaves no loose electron, hole or spin in the film in at least half of the cells, though the film's own bonds may take up or give a pair of electrons. A level under 0 or over the gap lies in a band. Two of the film's atoms count as bonded up to 0.33 Å over their covalent radii's sum, unless both are Si, Ge, B or P and they share two or more N, O or C neighbours. A bond is listed as broken or made only if their distance also changes by over 0.5 Å, and a metal's contacts with metals, Si or Ge aren't listed.", "stablest_charge_at_mid-gap": {"r²SCAN": "+2", "r²SCAN+rVV10": "+2", "PBEsol": "+2", "HSE06": "+2", "DD-PBE0": "+2"}, "its_mean_energy_of_solution_eV": {"from_its_crystal": {"r²SCAN": -2.3, "r²SCAN+rVV10": -2.49, "PBEsol": -2.41}, "from_the_free_atom": {"r²SCAN": -3.78, "r²SCAN+rVV10": -4.17, "PBEsol": -3.99, "HSE06": -3.95, "DD-PBE0": -3.98}}, "methods_agree_on": {"the_sign_from_its_crystal": true, "the_sign_from_the_free_atom": true}, "by_charge": {"+2": {"mean_from_its_crystal_eV": {"r²SCAN": -2.3, "r²SCAN+rVV10": -2.49, "PBEsol": -2.41}, "mean_from_the_free_atom_eV": {"r²SCAN": -3.78, "r²SCAN+rVV10": -4.17, "PBEsol": -3.99, "HSE06": -3.95, "DD-PBE0": -3.98}, "r²SCAN_lowest_sites": {"cell 1": {"from_its_crystal_eV": -2.17, "the_same_in_VASP_6.6.1_eV": -2.13, "charge_correction_in_that_eV": 0.47, "film's_bonds_changed": "none", "neighbours_Å": "O 1.96, O 1.97, O 2.10, O 2.12, O 2.30, O 2.46", "guest's_Bader_charge_e": 1.34, "cell's_moment_μB": 0, "atoms_within_3.6_Å_of_the_guest_xyz": "O -1.68 0.29 0.96; O 1.66 0.89 0.55; O 1.02 -1.01 -1.53; O -0.37 -1.98 0.65; O -0.63 1.81 -1.26; O -1.72 -0.76 -1.59; Sn -2.42 -1.64 0.10; Sn 2.75 0.00 -1.03; Sn -1.85 2.28 0.39; O 2.53 -1.52 0.51; Sn 1.12 -2.88 -0.32; O 0.49 -0.41 3.06; Sn 2.30 0.03 2.39; Sn -0.34 -1.46 -2.99; O -0.19 3.25 1.22; Zn 1.72 2.83 1.15; Zn -0.51 -2.21 2.73; Sn -2.41 0.98 -2.42"}, "cell 2": {"from_its_crystal_eV": -2.43, "charge_correction_in_that_eV": 0.4, "film's_bonds_changed": {"broken": {"Zn–O": 5}, "made": {"Zn–O": 5}}, "neighbours_Å": "O 1.93, O 2.02, O 2.05, O 2.13, O 2.36", "guest's_Bader_charge_e": 1.34, "cell's_moment_μB": 0, "atoms_within_3.6_Å_of_the_guest_xyz": "O -0.54 -1.81 -0.40; O 1.45 1.19 0.76; O -1.69 1.11 0.33; O -0.04 1.19 -1.77; O 0.54 -1.17 1.97; Zn -1.37 1.64 2.22; Sn -1.48 2.52 -1.05; Sn -0.03 -2.88 1.20; Sn 1.98 0.11 2.53; Zn -2.99 -0.29 -1.14; Zn 1.85 1.11 -2.40; Zn 1.21 3.06 0.19; O 0.08 0.91 3.33; O 3.20 0.00 -1.55; O -1.97 -1.12 -2.77; Zn -1.16 -2.78 -1.94"}}}}, "charges_with_no_value": {"0": "In r²SCAN an electron lies in the film, away from the guest, in most or all of the cells.", "+1": "In r²SCAN an electron lies in the film, away from the guest, in most or all of the cells."}, "run_times": ["relaxations with a learned potential, and not DFT, 12 runs (106 atoms): 4 to 16 s each on one shared H100.", "relaxations at each charge, in r²SCAN at the searches' cutoff, in our DFT code, 2 runs (106 atoms): 26 to 33 s each on one H100.", "single points in r²SCAN, then r²SCAN+rVV10, then PBEsol, with the search for lower states, in our DFT code, 4 runs (105 to 106 atoms): 123 to 165 s each on 8 vCPUs (AMD EPYC, AMD EPYC 9755).", "single points in HSE06, then DD-PBE0, with the search for lower states, in our DFT code, 2 runs (105 atoms): 32 to 37 s each on one H200.", "relaxations of the film with the guest taken out, in r²SCAN at the searches' cutoff, in our DFT code, 2 runs (105 atoms): 111 to 248 s each on 4 vCPUs (AMD EPYC 9755).", "single points in HSE06, then DD-PBE0, with the search for lower states, in our DFT code, 2 runs (106 atoms): 27 to 37 s each on one H100.", "relaxations at each charge, in r²SCAN at the searches' cutoff, in our DFT code, 2 runs (106 atoms): 3 to 79 s each on 4 vCPUs (AMD EPYC 9755).", "single points in r²SCAN, with the search for lower states, in our DFT code (105 atoms): 62 s on 8 vCPUs (AMD EPYC 9755).", "the free atom in r²SCAN, in our DFT code (1 atoms): 19 s on 8 vCPUs (AMD EPYC).", "the free atom in r²SCAN+rVV10, in our DFT code (1 atoms): 18 s on 8 vCPUs (AMD EPYC).", "the free atom in PBEsol, in our DFT code (1 atoms): 8 s on 8 vCPUs (AMD EPYC).", "the free atom in HSE06, in our DFT code (1 atoms): 29 s on 8 vCPUs (AMD EPYC).", "the free atom in DD-PBE0, in our DFT code (1 atoms): 28 s on 8 vCPUs (AMD EPYC).", "the guest's own crystal, relaxed in r²SCAN, in our DFT code (2 atoms): 11 s on 8 vCPUs (AMD EPYC).", "the guest's own crystal, relaxed in r²SCAN+rVV10, in our DFT code (2 atoms): 12 s on 8 vCPUs (AMD EPYC).", "the guest's own crystal, relaxed in PBEsol, in our DFT code (2 atoms): 8 s on 8 vCPUs (AMD EPYC)."]}